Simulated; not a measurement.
{"series": "Selective deposition: each precursor, with no inhibitor, on two surfaces. The first is bare Cu(111), and the second is 4H-SiC(0001), with one OH on each top Si atom", "what_changes": "the precursor", "about": "These values are gathered from the members' own records, and the series may have further members that aren't given here. A pair of members is compared in the methods that have both. The methods disagree on it if two put it in opposite orders, each by more than any stated margin, and it's otherwise too close to tell if one is within that margin. Signs are counted likewise. A percentage is null where the mean size is within the margin. Agreement between methods doesn't show that they're right.", "quantities": [{"quantity": "log₁₀ of the precursor's uptake on the first surface over that on the second, at 250 °C"}, {"quantity": "the precursor's binding energy on the first clean surface less that on the second, in eV, which is negative where the first binds it more strongly", "methods_and_checks": ["Plane-wave PAW DFT, on periodic slabs. Learned potentials quenched any glass and proposed the poses and paths, and r²SCAN+rVV10 refined the lowest, so it gives the structures, bond lengths and charges. The other functionals' energies are single points on those structures, with hybrids only where the slab has a gap. A lower pose or path may exist, and only a few sorts of first reaction were searched. This method's transition states missed our check against measurements: r²SCAN+rVV10 put 18 of 19, mostly of small molecules on silicon and metals, lower against the gas than experiments do, and was off by 0.38 eV on average (76% of their mean size, or 3.7 decades in a rate at 250 °C), and rev-vdW-DF2 by 0.30 eV (59%). A second check judged r²SCAN+rVV10's mean errors by pass marks that we fixed beforehand. Its measurements are mostly of small molecules, and its desorptions mostly of weakly bound ones, near 200 K. The 55 free-energy barriers to desorption from metals were 22% off, mostly too high, which passes, but is no better than guessing one value for all (rev-vdW-DF2 was 30% off, mostly too low, and misses). Without Au and Ag r²SCAN+rVV10's error is 32%, which would miss. The 31 on bare oxides and graphite were 18% off, which passes (rev-vdW-DF2 was 29% off, and misses). The 20 prefactors of desorption were 1.5 decades off, mostly too high, which only just passes, but is no better than guessing one value for all. The 16 free-energy barriers to a first reaction on metals were 26% off, mostly too low, which misses (rev-vdW-DF2 was 26% off, mostly too low, and misses). The 14 free-energy barriers to a layer's decomposition on metals were 51% off, mostly too high, which misses, and is no better than guessing one value for all (rev-vdW-DF2 was 50% off, and misses). The worst was four times too high, in a perfect layer that left its fragments no free site, and 3 more layers gave no value. The 10 chances that a precursor reacts at a collision were 4.2 decades off, too high in 8, which misses, and is no better than guessing one value for all (rev-vdW-DF2 was 4.0 decades off, too high in 8, and misses). About half of those references are our estimates from the dose that saturates a face, whereas the calculation is for its best site. The 12 chances that H₂ or CH₄ reacts at a collision with a metal were 1.6 decades off, too high in 12, which passes (rev-vdW-DF2 was 1.0 decades off, too high in 10, and passes). The 43 full layers' densities were 27% off, which misses. On metals the outcome was right for 42 of 43 molecules that react on heating, and 18 of 27 that leave whole, which misses. Another 5 of its slowest cases hadn't ended. No rate was checked for a precursor of Mo, Ru or Hf, on a native oxide, or for any precursor on a layer. These are calculated steps on ideal slabs, and no forecast of whether or where a film grows, even where the methods agree. A rule that we built on such steps called 22 of 50 published cases of selective deposition rightly (44%), where always saying “no selectivity” gets 25."], "members": [{"member": "Hf(MeCp)₂Me(OMe) [methoxo(methyl)bis(methylcyclopentadienyl)hafnium]", "r²SCAN+rVV10": -0.36, "rev-vdW-DF2": -0.18, "optB88-vdW": -0.05}, {"member": "Hf(NEtMe)₄ [tetrakis(ethylmethylamido)hafnium]", "r²SCAN+rVV10": -1.1, "rev-vdW-DF2": -0.64, "optB88-vdW": -0.49}, {"member": "HfCl₄ [hafnium tetrachloride]", "r²SCAN+rVV10": -0.11, "rev-vdW-DF2": 0.11, "optB88-vdW": 0.28}, {"member": "HfCp(NMe₂)₃ [(cyclopentadienyl)tris(dimethylamido)hafnium]", "note": "Its binding on Cu(111) has these doubts. The bound molecule comes within 2.3 Å of its periodic image, so its energy includes that contact.", "r²SCAN+rVV10": -0.59, "rev-vdW-DF2": -0.15, "optB88-vdW": -0.03}]}]}